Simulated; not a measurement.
{"material": "amorphous SiO₂/largely crystalline HfO₂ with an oxide layer of 75% Tb and 25% Pr", "family": "dipole layers between amorphous silica and largely crystalline hafnia", "design": {"dopant": "Pr", "codopant": "Tb", "share": 75}, "added_cations_1e14_per_cm2": {"Pr": 1.81, "Tb": 5.44}, "method": "Learned potentials made this structure. NEP89 quenched the two films, and PET-MAD relaxed them, and then, with every mass set to 25 u, melted the middle of the stack at 5000 K, held it at 3200 K for 4.5 ps, cooled it to 1400 K in 9 ps and then to 100 K, and relaxed it. r²SCAN in our DFT code at 500 eV (PAW, Γ point, dipole correction) then relaxed it for up to 12 steps, towards 0.12 eV/Å. Atoms tagged 0 stayed where the potentials put them, and those tagged 2 moved as one body. The undoped stacks' and crystalline oxides' values were calculated beforehand in our DFT code, with the same PAW files. A threshold shift is the vacuum step of a blank, which is the same stack with a layer of HfO₂, less this stack's. The learned potential is poor for open 4f shells, so it melted La in place of Pr, and only the DFT relaxation tells the two apart. There Pr is trivalent, with its 4f electrons held in the core, so their levels are left out of the gap. The learned potential is poor for open 4f shells, so it melted Y in place of Tb, and only the DFT relaxation tells the two apart. There Tb is trivalent, with its 4f electrons held in the core, so their levels are left out of the gap.", "check_against_measurements": "This method missed its check: for six elements, differences between mean shifts were 0.32 V off, where 0.25 was allowed and predicting no change gives 0.44. That supports a large change's direction, and not its size. The other quantities are unchecked. No measured shift was compared for Pr. No measured shift was compared for Tb.", "limits": "There is no silicon channel, gate metal or fixed charge, and the layer was put at the interface by hand. The potentials have no explicit long-range electrostatics. PET-MAD's energies favour large dipoles more than r²SCAN's do, so it probably exaggerates differences between layers. The slab's free faces can set its gap. The melt's height is fixed by an assumed volume for each oxide, which the added thickness mostly repeats.", "note": "This is one small glass. Its step scatters from glass to glass by 0.6 to 1.2 V, depending on the layer, so only the mean of many is a prediction. A state's shares are as our DFT code divides it among the atoms, and another division would give other shares.", "caution": "Some of these results are doubtful; see the notes after them.", "zero_of_the_shifts": "The blank only adds HfO₂ to HfO₂, which should shift nothing, yet its vacuum step lies 0.26 ± 0.05 V from that of the stack with no layer, for an unknown cause. So the zero of these shifts is unsure by about that much, and those from the blank were mostly more negative than the measured ones.", "threshold_shift_of_all_cells_V": {"mean": -0.464, "standard_error": 0.074, "cells": 128, "mean_from_the_stack_with_no_layer": -0.199}, "r2SCAN": {"vacuum_step_hafnia_less_silica_eV": -0.537, "slab_gap_eV": 4.344, "highest_filled_state_shares": {"O": 0.95, "Si": 0.0, "Hf": 0.05, "Tb": 0.0, "Pr": 0.0}, "lowest_empty_state_shares": {"O": 0.55, "Si": 0.05, "Hf": 0.25, "Tb": 0.14, "Pr": 0.01}, "threshold_shift_V": -1.012, "largest_force_left_eV_per_angstrom": 0.116, "dopants": {"Pr": {"effective_coordination_number": 6.86, "oxygen_bond_angstrom": 2.526, "share_of_its_oxygens_on_Si": 0.64, "share_of_its_oxygens_on_Hf": 0.57}, "Tb": {"effective_coordination_number": 5.65, "oxygen_bond_angstrom": 2.286, "share_of_its_oxygens_on_Si": 0.5, "share_of_its_oxygens_on_Hf": 0.61}}, "Si_O_Si_bridges": 40, "oxygens_on_one_Si": 16, "O_O_bonds": 0}, "structure_from_the_learned_potentials": {"cell_angstrom": [10.5, 10.5, 30.0], "elements": "O O Si O O O O O O O Si O O O Si Si O O Si Si O O Si Si O O Si O Si Si O Si Si Si Si Si O Si Si O Si O Si O O O O O Si O O O O O O Si O O O O O O O Si O O Si O O O O O Hf O O Hf O O O O O Hf Hf Hf O Hf O O O O Hf O O O Hf O O Hf Hf O O O O O O O Hf O O O Hf Hf Hf O O O O O O O O Hf O O O Hf Hf Hf O Hf O Hf O O Hf O O O O Hf Hf Hf O O O O O O O Tb Tb Pr Tb O O O Tb Tb O O O Pr Tb O", "tags": "01011101001011010000100101111100011100000000010100001111011111011111100021121221221111222221221111221121121221112112212122112112122221121122122111111111111111111111", "positions_angstrom": [[8.918, 8.432, 8.672], [4.38, 8.554, 12.545], [9.775, 1.052, 7.439], [8.29, 10.166, 10.414], [8.178, 7.716, 11.249], [5.869, 10.02, 10.92], [4.837, 8.443, 8.27], [9.682, 6.917, 13.378], [6.283, 1.078, 8.886], [0.777, 1.049, 6.851], [6.205, 5.543, 17.079], [5.702, 6.305, 5.842], [3.684, 2.548, 13.505], [5.088, 7.243, 10.333], [7.134, 6.383, 6.714], [3.538, 5.009, 15.868], [3.78, 4.45, 5.587], [2.109, 9.531, 5.726], [1.842, 8.138, 6.568], [5.511, 2.351, 8.241], [8.362, 4.07, 14.445], [2.535, 3.349, 7.541], [4.111, 5.93, 6.238], [8.57, 3.243, 10.668], [6.579, 3.515, 8.018], [0.045, 8.705, 10.8], [0.432, 1.44, 10.298], [4.079, 4.65, 11.845], [8.272, 7.361, 12.824], [9.048, 8.727, 10.266], [4.159, 5.885, 7.862], [8.142, 3.76, 7.74], [2.794, 3.078, 9.11], [7.977, 9.59, 15.042], [4.474, 3.898, 13.222], [7.504, 4.582, 13.216], [8.94, 2.442, 7.139], [2.239, 0.499, 6.425], [9.228, 8.556, 7.082], [8.087, 7.658, 6.312], [5.133, 6.892, 8.705], [8.111, 5.044, 6.715], [3.501, 2.99, 6.276], [4.367, 2.756, 9.309], [4.866, 2.257, 6.766], [1.041, 0.638, 11.577], [2.849, 6.98, 5.919], [8.2, 4.343, 11.78], [3.508, 9.333, 8.6], [3.264, 0.193, 7.706], [6.653, 6.576, 8.256], [2.259, 8.384, 8.137], [7.115, 6.198, 13.18], [2.082, 6.534, 11.754], [4.618, 6.017, 16.64], [4.844, 8.75, 11.03], [0.204, 7.961, 6.624], [2.37, 4.418, 9.948], [7.454, 2.039, 10.844], [7.101, 6.54, 16.188], [6.779, 5.741, 18.593], [3.438, 3.493, 16.417], [8.663, 4.085, 9.251], [6.974, 0.563, 10.276], [3.465, 9.391, 10.245], [10.052, 2.636, 11.0], [2.508, 4.998, 11.456], [1.805, 1.919, 9.582], [1.57, 4.196, 12.558], [9.102, 10.183, 6.83], [2.8, 1.732, 5.494], [9.939, 0.973, 9.059], [10.255, 8.048, 24.08], [5.303, 8.765, 19.003], [8.537, 5.435, 20.846], [6.755, 2.8, 24.082], [5.024, 5.446, 20.921], [1.508, 4.093, 24.454], [3.255, 1.325, 22.692], [1.583, 10.171, 20.798], [10.253, 9.3, 22.496], [3.255, 2.799, 24.08], [4.576, 2.576, 17.813], [1.809, 7.163, 18.562], [6.586, 9.345, 15.862], [10.052, 9.212, 20.412], [8.505, 1.654, 24.506], [3.255, 6.576, 22.694], [6.756, 6.575, 22.694], [8.504, 9.343, 24.454], [8.505, 5.463, 22.981], [8.844, 1.83, 16.976], [10.256, 6.577, 22.69], [1.504, 1.652, 24.504], [10.222, 0.846, 15.704], [8.258, 8.322, 19.71], [10.123, 10.417, 18.856], [10.076, 4.282, 20.163], [3.255, 8.049, 24.081], [5.005, 1.653, 24.506], [0.202, 7.542, 19.598], [10.264, 5.185, 18.334], [10.254, 1.326, 22.693], [4.977, 10.363, 20.939], [5.201, 3.462, 19.46], [5.006, 6.903, 24.506], [5.263, 10.041, 17.353], [6.754, 9.298, 22.497], [10.254, 4.05, 22.5], [0.946, 7.74, 16.802], [6.748, 9.583, 20.246], [8.73, 1.407, 18.948], [6.756, 8.048, 24.081], [3.126, 7.111, 20.166], [1.415, 4.963, 20.797], [5.001, 4.094, 24.454], [8.502, 4.095, 24.456], [3.926, 9.116, 16.025], [6.755, 1.326, 22.694], [2.717, 2.925, 18.936], [8.507, 6.902, 24.506], [5.005, 0.212, 22.981], [0.548, 2.607, 15.254], [1.284, 0.352, 16.829], [3.255, 4.049, 22.496], [3.303, 4.659, 20.109], [6.74, 4.56, 20.279], [1.504, 0.213, 22.979], [6.959, 0.33, 18.665], [5.005, 5.463, 22.982], [5.004, 9.343, 24.454], [8.504, 0.214, 22.981], [6.755, 4.048, 22.498], [2.511, 9.07, 18.573], [3.512, 9.023, 20.322], [1.503, 9.344, 24.452], [0.098, 2.552, 19.126], [2.649, 5.344, 18.319], [3.255, 9.298, 22.497], [10.255, 2.799, 24.082], [1.918, 9.14, 15.756], [1.504, 5.463, 22.982], [1.504, 6.903, 24.506], [3.951, 0.728, 18.328], [1.975, 5.393, 15.726], [4.173, 5.109, 14.349], [6.101, 3.689, 13.364], [2.006, 8.002, 14.093], [7.658, 8.618, 13.727], [1.754, 8.888, 12.002], [7.263, 2.49, 15.506], [8.949, 7.255, 17.72], [1.59, 2.084, 13.339], [6.151, 3.939, 16.805], [8.172, 3.102, 19.877], [8.494, 0.178, 20.85], [1.735, 0.846, 18.919], [1.052, 6.05, 13.794], [5.617, 1.375, 16.504], [1.046, 10.497, 14.309], [9.258, 9.253, 15.97], [5.298, 7.671, 14.567], [1.22, 3.817, 17.302], [8.288, 0.636, 14.599]]}, "structure_after_r2SCAN": {"cell_angstrom": [10.5, 10.5, 30.0], "elements": "O O Si O O O O O O O Si O O O Si Si O O Si Si O O Si Si O O Si O Si Si O Si Si Si Si Si O Si Si O Si O Si O O O O O Si O O O O O O Si O O O O O O O Si O O Si O O O O O Hf O O Hf O O O O O Hf Hf Hf O Hf O O O O Hf O O O Hf O O Hf Hf O O O O O O O Hf O O O Hf Hf Hf O O O O O O O O Hf O O O Hf Hf Hf O Hf O Hf O O Hf O O O O Hf Hf Hf O O O O O O O Tb Tb Pr Tb O O O Tb Tb O O O Pr Tb O", "tags": "01011101001011010000100101111100011100000000010100001111011111011111100021121221221111222221221111221121121221112112212122112112122221121122122111111111111111111111", "positions_angstrom": [[8.918, 8.432, 8.672], [4.211, 8.572, 12.492], [9.775, 1.052, 7.439], [8.252, 10.144, 10.406], [7.979, 7.641, 11.099], [5.821, 10.033, 10.935], [4.837, 8.443, 8.27], [9.309, 6.818, 13.324], [6.283, 1.078, 8.886], [0.777, 1.049, 6.851], [5.827, 5.4, 16.834], [5.702, 6.305, 5.842], [3.584, 2.44, 13.274], [5.045, 7.256, 10.329], [7.134, 6.383, 6.714], [3.207, 4.857, 15.664], [3.78, 4.45, 5.587], [2.109, 9.531, 5.726], [1.842, 8.138, 6.568], [5.511, 2.351, 8.241], [8.068, 4.066, 14.45], [2.535, 3.349, 7.541], [4.111, 5.93, 6.238], [8.56, 3.232, 10.665], [6.579, 3.515, 8.018], [-0.089, 8.609, 10.906], [0.423, 1.447, 10.266], [3.989, 4.655, 11.708], [7.945, 7.261, 12.669], [8.963, 8.677, 10.273], [4.159, 5.885, 7.862], [8.142, 3.76, 7.74], [2.794, 3.078, 9.11], [7.602, 9.472, 14.794], [4.335, 3.821, 13.046], [7.318, 4.536, 13.14], [8.94, 2.442, 7.139], [2.239, 0.499, 6.425], [9.228, 8.556, 7.082], [8.087, 7.658, 6.312], [5.133, 6.892, 8.705], [8.111, 5.044, 6.715], [3.501, 2.99, 6.276], [4.367, 2.756, 9.309], [4.866, 2.257, 6.766], [0.977, 0.59, 11.509], [2.849, 6.98, 5.919], [8.191, 4.305, 11.796], [3.508, 9.333, 8.6], [3.264, 0.193, 7.706], [6.653, 6.576, 8.256], [2.259, 8.384, 8.137], [6.79, 6.094, 12.967], [1.963, 6.536, 11.657], [4.236, 5.877, 16.479], [4.775, 8.772, 11.018], [0.204, 7.961, 6.624], [2.299, 4.441, 9.848], [7.453, 2.024, 10.843], [6.686, 6.399, 15.904], [6.433, 5.626, 18.319], [3.05, 3.325, 16.156], [8.663, 4.085, 9.251], [6.945, 0.551, 10.287], [3.433, 9.431, 10.219], [10.048, 2.632, 10.995], [2.416, 5.021, 11.357], [1.818, 1.916, 9.595], [1.489, 4.174, 12.43], [9.102, 10.183, 6.83], [2.8, 1.732, 5.494], [9.939, 0.973, 9.059], [9.804, 7.941, 23.742], [4.867, 8.646, 18.717], [8.096, 5.332, 20.53], [6.303, 2.693, 23.745], [4.576, 5.339, 20.579], [1.056, 3.987, 24.116], [2.804, 1.218, 22.355], [1.13, 10.029, 20.464], [9.802, 9.193, 22.159], [2.804, 2.692, 23.743], [4.166, 2.403, 17.562], [1.298, 6.935, 18.353], [6.244, 9.229, 15.655], [9.588, 9.106, 20.088], [8.054, 1.548, 24.169], [2.804, 6.469, 22.357], [6.305, 6.468, 22.356], [8.052, 9.236, 24.117], [8.054, 5.356, 22.644], [8.497, 1.688, 16.656], [9.805, 6.471, 22.353], [1.053, 1.546, 24.167], [9.876, 0.698, 15.342], [7.793, 8.267, 19.327], [9.681, 10.316, 18.548], [9.628, 4.188, 19.856], [2.804, 7.942, 23.744], [4.553, 1.546, 24.168], [-0.309, 7.405, 19.351], [9.893, 5.118, 18.035], [9.803, 1.219, 22.356], [4.519, 10.278, 20.606], [4.788, 3.303, 19.197], [4.554, 6.796, 24.169], [4.888, 9.924, 17.085], [6.303, 9.192, 22.16], [9.803, 3.943, 22.162], [0.469, 7.502, 16.552], [6.301, 9.493, 19.946], [8.307, 1.301, 18.624], [6.305, 7.941, 23.744], [2.647, 7.048, 19.879], [0.975, 4.881, 20.455], [4.55, 3.987, 24.117], [8.05, 3.988, 24.119], [3.587, 8.95, 15.839], [6.304, 1.219, 22.357], [2.306, 2.784, 18.661], [8.056, 6.796, 24.169], [4.554, 0.106, 22.644], [0.221, 2.469, 14.981], [0.841, 0.246, 16.58], [2.803, 3.942, 22.159], [2.878, 4.468, 19.825], [6.308, 4.433, 19.985], [1.052, 0.106, 22.641], [6.514, 0.267, 18.373], [4.553, 5.356, 22.644], [4.553, 9.236, 24.117], [8.052, 0.107, 22.644], [6.303, 3.941, 22.161], [2.002, 8.876, 18.163], [3.055, 8.941, 19.937], [1.052, 9.237, 24.115], [-0.327, 2.468, 18.826], [2.252, 5.182, 18.037], [2.804, 9.191, 22.16], [9.804, 2.692, 23.745], [1.571, 8.977, 15.732], [1.053, 5.357, 22.644], [1.052, 6.796, 24.169], [3.506, 0.555, 18.054], [1.662, 5.243, 15.449], [3.987, 4.968, 14.211], [5.954, 3.573, 13.169], [1.812, 7.86, 14.042], [7.25, 8.505, 13.505], [1.663, 8.931, 12.068], [6.878, 2.355, 15.247], [8.551, 7.14, 17.397], [1.462, 2.058, 13.2], [5.758, 3.796, 16.574], [7.748, 2.995, 19.565], [8.049, 0.083, 20.53], [1.28, 0.758, 18.647], [0.753, 6.011, 13.59], [5.193, 1.251, 16.219], [0.814, 10.304, 14.094], [8.892, 9.123, 15.698], [4.942, 7.518, 14.45], [0.795, 3.676, 17.006], [7.917, 0.498, 14.299]]}, "notes_on_the_results": {"known_limit": "Where our DFT code holds a lanthanide's 4f shell in the core, it uses pslibrary's PAW files with an added f projector. That projector was set by agreement with VASP, so a repeat in VASP isn't wholly independent. "}, "run_times": ["melt and quench of 2 cells with the learned potential PET-MAD, 64 runs (164 atoms): 2,642 to 5,636 s each on 4 vCPUs (AMD EPYC, Intel Xeon).", "r²SCAN relaxation in our DFT code, 128 runs (164 atoms): 145 to 1,518 s each on 16 vCPUs (AMD EPYC, Intel Xeon).", "HSE06 single point in our DFT code, 4 runs (164 atoms): 459 to 726 s each on 16 vCPUs (AMD EPYC)."]}